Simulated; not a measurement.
{"formula": "MgMoO4·H2O", "space_group": "P-1", "property": "relaxed structure and formation energy", "method": {"name": "r²SCAN", "program": "dft", "known_error": "On oxides and halides in our tests, it missed measured formation enthalpies by 0.07 eV per atom and volumes by 1% on average. Its competing phases and elements may have used any of our builds. Put on one zero, their energies agreed within 0.13 meV per atom in nine of ten, but about one magnetic run in fifty ended in another state."}, "notes": ["The hull is built from a list of measured and predicted phases of these elements, in the same method. Most of those were relaxed by a learned potential and then loosely by DFT, which in a few left the potential's cell as it was.", "In our tests the cohesive energies of 22 transition metals missed by 0.4 eV per atom on average, and a compound carries its elements' errors in proportion.", "The formation energy leaves out zero-point energy, which matters with so much hydrogen.", "A label such as O1 counts that element's sites, in the structure's order.", "The formation energy is relative to hcp Mg, bcc Mo, O₂ molecules and H₂ molecules.", "Our list of phases has no other structure of this formula, so none was compared.", "In a wide-gap oxide of Ti, V, Nb, Ta, Mo or W, the gap in r²SCAN is typically 0 to 15% below the measured edge of absorption, by our tests."], "structure": {"cell": {"a": 5.656, "b": 5.832, "c": 6.889, "alpha": 100.8, "beta": 95.12, "gamma": 106.34}, "sites": [["Mg", "2i", 0.1405, 0.2092, 0.1937], ["Mo", "2i", 0.2449, 0.3787, 0.7489], ["O", "2i", 0.1202, 0.1386, 0.8758], ["O", "2i", 0.1428, 0.2687, 0.4944], ["O", "2i", 0.1425, 0.6342, 0.8303], ["O", "2i", 0.4085, 0.0295, 0.2173], ["O", "2i", 0.4243, 0.5292, 0.2066], ["H", "2i", 0.3691, 0.8525, 0.1895], ["H", "2i", 0.424, 0.9057, 0.8126]], "relaxed_in": "r²SCAN", "before_relaxation": {"source": "a measured one from the Crystallography Open Database", "space_group": "P-1", "cell": {"a": 5.662, "b": 5.861, "c": 6.869, "alpha": 100.84, "beta": 95.03, "gamma": 106.57}, "sites": [["Mg", "2i", 0.1406, 0.2074, 0.1944], ["Mo", "2i", 0.242, 0.3785, 0.7487], ["O", "2i", 0.1256, 0.1375, 0.8771], ["O", "2i", 0.1347, 0.2659, 0.495], ["O", "2i", 0.136, 0.6288, 0.8326], ["O", "2i", 0.4031, 0.0236, 0.2215], ["O", "2i", 0.4285, 0.5239, 0.2123], ["H", "2i", 0.3763, 0.8507, 0.1984], ["H", "2i", 0.4596, 0.9229, 0.8185]]}}, "values": {"formation_energy_eV_per_atom": -2.02, "energy_above_hull_meV_per_atom": 0, "cohesive_energy_eV_per_atom": 4.93, "band_gap_eV": 4.58, "gap_is_direct": false, "least_direct_gap_eV": 4.68, "density_g_per_cm3": 3.17, "volume_Å3_per_atom": 11.77, "magnetic_order": "none", "dimensions_of_bonding": 3, "is_polar": false, "nearest_neighbours_Å": {"O–H": 0.97, "Mo–O": 1.73, "Mg–O": 2.03}, "neighbours": {"Mg": "6 O at 2.03 to 2.14 Å [MgO₆ octahedron, angles 82 to 96°]", "Mo": "4 O at 1.73 to 1.80 Å [MoO₄ tetrahedron]", "O1": "1 Mo at 1.80 Å and 2 Mg at 2.08 and 2.14 Å", "O2, O3 and O5": "1 Mo at 1.73 to 1.78 Å and 1 Mg at 2.03 to 2.07 Å", "O4": "2 H at 0.97 Å (107° apart) and 1 Mg at 2.08 Å", "H1": "1 O at 0.97 Å, facing 1 O at 2.02 Å (O–H···O 156°)", "H2": "1 O at 0.97 Å, facing 1 O at 1.94 Å (O–H···O 151°)"}, "shortest_distances_of_other_pairs_Å": {"Mg–Mg": 3.2, "Mg–Mo": 3.44}, "lowest_mixture_of_other_formulas": [{"formula": "MgMoO4", "space_group": "C2/m", "share_of_atoms": 0.667, "formation_energy_eV_per_atom": -2.492, "structure_is_from": "the Materials Project"}, {"formula": "H2O", "space_group": "Cmc2_1", "share_of_atoms": 0.333, "formation_energy_eV_per_atom": -1.045, "structure_is_from": "the Materials Project"}], "energy_above_that_mixture_meV_per_atom": -11}, "measured": ["Measured at an unlisted temperature: a = 5.662 Å, b = 5.861 Å, c = 6.869 Å, α = 100.84°, β = 95.03° and γ = 106.57° (Amberg et al., Journal of Solid State Chemistry 77, 162, 1988; COD 1529556). The relaxed volume is 0.2% smaller. In the measured cell, the relaxed fractional coordinates put every atom but H within 0.07 Å of its measured place, and every H within 0.20 Å. A measured place of H is often rough, above all where it was found with X-rays, which hardly see H and put it too near the atom that it is bonded to.", "Measured: volume 11.79 Å³/atom (diffraction)."], "notes_on_the_results": {"notes": ["DFT reaches this structure both by itself and after a learned potential has taken the relaxation's first steps. No distortion of lower symmetry was looked for, except any that an order of spins or orbitals brings, so the crystal may be unstable against one.", "Through its 6 O, Mg shares an edge with 1 Mg, and corners with 5 Mo. Through its 4 O, Mo shares corners with 5 Mg.", "The relaxed crystal is itself among the listed phases, one from the Materials Project, and the Materials Project or the COD lists a sample in its space group.", "No moments survive from a start with parallel spins.", "The band gap is indirect, from a point near k = (0.04, 0.16, −0.19) to the zone-boundary point k = (0.5, −0.5, 0). The least direct gap lies at a point near k = (0.39, −0.31, 0.17). Here k is in the reciprocal axes of the conventional cell."]}, "run_times": {"relaxation_and_ground_state": ["r²SCAN single point, 3 runs (18 atoms): from 6 s (48 k-points, spin-polarised) to 9 s (210 k-points) on 16 vCPUs (AMD EPYC), summing to 24 s.", "r²SCAN relaxation, 2 runs (18 atoms): 7 s (48 k-points, 6 steps) and 7 s (36 k-points, 8 steps) on 16 vCPUs (AMD EPYC).", "r²SCAN single point with band energies, 2 runs (18 atoms, 48 k-points): 7 s (bands at 61 k-points) and 10 s (bands at 177 k-points) on 16 vCPUs (AMD EPYC).", "r²SCAN single point with band energies (18 atoms, 48 k-points, bands at 15 k-points): 12 s on 4 vCPUs (AMD EPYC).", "Together these used 15 vCPU-minutes."]}}